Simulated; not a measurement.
{"material": "amorphous Si₅₅Y₃₆Mg₉ oxide", "nominal_atomic_percent": {"Mg": 3.3, "O": 63.37, "Si": 20.15, "Y": 13.19}, "how_its_cells_were_made": "The learned potential PET-MAD-S 1.6 cooled 6 melts of about 99 atoms (starting temperature 3800 to 4300 K) at 83 to 95 K/ps, with its pressure corrected to DFT's, to 45% of their starting temperature, and then to 300 K in a few ps. VASP, in r²SCAN+rVV10 without spin, then relaxed each glass's atoms and volume at 0 K. Springs kept the hot anions from pairing. So fast a quench leaves more disorder than a real glass has, and the composition may really crystallise or unmix.", "cell": "Number 6 of 6. One cell's values scatter about the glass's.", "atoms_in_the_cell": {"Mg": 4, "O": 62, "Si": 20, "Y": 12}, "structure": {"method": "A learned potential's quench, last relaxed in r²SCAN+rVV10 by our DFT code.", "cubic_cell_side_angstrom": 10.805, "positions_angstrom": {"Mg": [[0.84, 0.03, 7.9], [7.04, 5.4, 10.61], [8.75, 5.7, 2.69], [4.24, 4.89, 4.21]], "O": [[8.53, 4.45, 4.34], [1.6, 9.29, 6.91], [9.78, 3.94, 2.31], [2.45, 6.48, 7.89], [8.98, 8.1, 7.15], [5.92, 7.58, 6.61], [10.77, 1.12, 0.86], [5.44, 6.87, 0.35], [6.5, 1.21, 1.26], [3.35, 5.53, 10.05], [1.04, 6.34, 3.57], [4.98, 5.47, 7.74], [9.24, 1.68, 3.54], [4.21, 7.89, 8.99], [6.19, 1.37, 9.48], [2.31, 4.27, 4.41], [9.68, 4.09, 7.41], [2.73, 9.02, 4.63], [10.74, 7.05, 9.72], [9.52, 9.56, 2.52], [8.42, 7.59, 0.28], [6.08, 9.4, 10.28], [1.39, 4.64, 1.34], [5.47, 1.21, 6.39], [4.34, 5.11, 2.19], [1.2, 0.38, 5.03], [5.4, 9.64, 5.23], [9.71, 10.71, 7.15], [3.28, 3.77, 8.07], [2.21, 1.96, 2.82], [6.4, 1.41, 3.89], [7.53, 5.57, 6.62], [0.62, 5.47, 6.05], [6.66, 9.81, 2.68], [1.99, 7.25, 1.31], [10.56, 1.44, 9.12], [7.18, 6.39, 8.88], [10.32, 6.49, 1.57], [8.23, 2.54, 10.43], [5.14, 7.49, 2.85], [2.54, 1.21, 8.36], [3.18, 6.45, 5.19], [4.36, 0.26, 2.63], [6.89, 3.19, 5.79], [0.93, 9.97, 9.81], [7.01, 5.65, 1.84], [9.08, 10.53, 10.16], [1.19, 2.92, 7.0], [8.43, 9.52, 5.02], [3.45, 1.5, 0.51], [4.48, 2.97, 4.74], [4.55, 10.04, 7.66], [9.14, 5.2, 10.37], [2.0, 10.37, 1.98], [1.49, 3.31, 9.84], [8.66, 7.35, 3.78], [6.09, 5.52, 4.53], [10.69, 3.23, 4.92], [0.1, 8.9, 4.58], [5.82, 3.66, 0.08], [7.24, 10.28, 7.2], [3.73, 9.03, 0.3]], "Si": [[1.4, 9.6, 5.33], [6.32, 6.33, 7.53], [1.78, 5.7, 4.88], [7.22, 4.69, 5.29], [9.52, 3.22, 3.73], [5.8, 2.18, 5.16], [2.97, 0.86, 1.92], [3.49, 5.36, 8.45], [6.65, 2.29, 10.77], [10.63, 0.26, 10.29], [5.5, 6.21, 1.89], [2.06, 2.75, 8.44], [1.07, 6.08, 1.96], [5.68, 10.42, 6.59], [9.68, 6.67, 0.07], [9.42, 8.75, 3.92], [8.68, 9.58, 6.67], [0.06, 3.95, 6.38], [4.98, 8.24, 10.36], [6.0, 0.47, 2.65]], "Y": [[9.31, 6.2, 8.05], [8.39, 1.16, 8.57], [6.54, 8.0, 4.46], [2.05, 7.75, 9.88], [3.24, 8.65, 2.53], [0.09, 0.43, 2.94], [10.38, 3.3, 0.2], [7.84, 9.53, 0.82], [3.33, 3.87, 0.59], [3.65, 8.08, 6.71], [2.41, 2.26, 4.99], [4.3, 0.21, 9.6]]}}, "density": {"method": "The volume that VASP's r²SCAN+rVV10 gave after the learned potential's quench.", "known_error": "It was 4% from the measured density (root mean square) in 45 oxide glasses and dense films.", "g_per_cm3": 3.58}, "thermal_conductivity": {"method": "Calculated by the harmonic theory of Allen and Feldman, in r²SCAN+rVV10 without spin, by our plane-wave PAW DFT code. That relaxed the cell's atoms again at its volume, to 0.003 eV/Å, and found its force constants by perturbation theory, at 500 eV and Γ. They were interpolated to 4×4×4 wavevectors, with the long-ranged forces of the Born charges. A mode's diffusivity sums its couplings to the others by the heat flux, and we gave that sum's delta function a Gaussian's standard deviation of 1.3 meV, which is four spacings of the lower half of the modes. The modes have Bose–Einstein statistics, and the structure is frozen at every temperature. Anharmonicity, the long free paths of sound waves, any electrons' heat and a film's interfaces are left out.", "known_error": "It usually reads low, and it failed its check on films. For about 55 bulk oxide glasses at room temperature, it gave a median 0.8 of the measured value, and 0.65 to 1.1 for eight in ten. About a quarter of those were measured as diffusivities, which we multiplied by our own heat capacities. For 19 oxide and nitride films the median was 0.8 too, but that range was 0.5 to 1.6, and it predicted the changes between one laboratory's films no better than assuming none. In–Zn and In–Ga–Zn oxides read 0.45 to 0.75, and no oxide of Hf or Zr could be checked. Other temperatures are nearly unchecked, and the cold values can be much lower still, as Si₃N₄'s was at 100 K.", "cautions": ["Some of these results are doubtful; see the notes after them."], "at_300_k_w_per_m_k": 0.785, "along_x_y_and_z_at_300_k_w_per_m_k": [0.849, 0.735, 0.77], "by_temperature_w_per_m_k": {"100 K": 0.425, "150 K": 0.571, "200 K": 0.668, "250 K": 0.735, "300 K": 0.785, "400 K": 0.851, "500 K": 0.892, "600 K": 0.918}, "notes_on_the_results": {"cautions": ["In this cell, some interpolated modes away from Γ are imaginary, and are left out.", "In this cell, halving or doubling the Gaussian changes the value at 100 K by 12%."]}}, "dielectric_response": {"method": "Perturbation theory in r²SCAN+rVV10 by our DFT code, on a shifted 2×2×2 mesh, with the ions' part from the harmonic modes at Γ. One soft mode can dominate that part in a cell.", "known_error": "These weren't themselves checked against measurements. In 356 oxide cells both constants were a median 2% above those of a method in VASP, whose static constant erred by about 25% against measured oxides. That one was 1.6 to 1.8 times too high for five of nine films with much La or Zr, and only 0.4 to 0.6 of the four highest measured constants, those of Nb₂O₅, SrTa₂O₆, LaLuO₃ and a bismuth borate.", "electronic_dielectric_constant": 2.9, "static_dielectric_constant": 9.81, "mean_born_charges_e": {"Mg": 2.1, "O": -1.88, "Si": 3.19, "Y": 3.69}}, "run_times": ["r²SCAN+rVV10 relaxation, perturbation theory with a field and Allen–Feldman sums in our DFT code (98 atoms): 418 s on 16 vCPUs (AMD EPYC)."]}